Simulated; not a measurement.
{"title": "A matched pair for the selective deposition of Mo: Mo(CO)₆, with Et₂S as the inhibitor, on TiN(100) and on SiO₂", "precursor": "Mo(CO)₆ [hexacarbonylmolybdenum]", "inhibitor": "Et₂S [diethyl sulfide]", "co-reactant": "H₂ [hydrogen]", "series": ["Selective deposition: each precursor, after Et₂S [diethyl sulfide], on two surfaces. The first is bare TiN(100), and the second is amorphous SiO₂ with 4.1 OH per nm²", "Selective deposition: Mo(CO)₆ [hexacarbonylmolybdenum], after each inhibitor, on two surfaces. The first is bare TiN(100), and the second is amorphous SiO₂ with 4.1 OH per nm²"], "method": "Plane-wave PAW DFT, on periodic slabs. Learned potentials quenched any glass and proposed the poses and paths, and r²SCAN+rVV10 refined the lowest, so it gives the structures, bond lengths and charges. The other functionals' energies are single points on those structures, with hybrids only where the slab has a gap. A lower pose or path may exist, and only a few sorts of first reaction were searched. On a layer those were up to three sorts at what is left of the surface, and one attack on the inhibitor.", "known_errors": "Such calculations failed our test of whether they predict a measured selectivity. A kinetic rule, which we fixed beforehand, turned their energies into a call of growth on one surface, on the other, or with no selectivity. It was right for 22 of 50 published cases (44%), where always saying “no selectivity” is right for 25. Of the 25 selective cases it got 6 and had 3 backwards, and it called 9 of the other 25 selective. Where all the functionals agreed it was right for 19 of 38. On 24 further cases it got 11, as does that same guess. This tests the slabs, the energies and that rule together, and says nothing of any one energy's accuracy. The simpler comparisons of rates that are given here weren't tested themselves, and neither they nor the methods' agreement should be read as a forecast of whether or where a film grows. Each surface is one small, ideal patch, which is taken to stay as it is. A rate is that of the most reactive site that was found, however scarce, so a face with few such sites can seem as reactive as one with many. Steps, grain boundaries, dirt, later reactions, the precursor's decomposition in the gas and the growth of nuclei are left out, so a ratio of first steps' rates isn't a film's selectivity. This method's transition states missed our check against measurements: r²SCAN+rVV10 put 18 of 19, mostly of small molecules on silicon and metals, lower against the gas than experiments do, and was off by 0.38 eV on average (76% of their mean size, or 3.7 decades in a rate at 250 °C), and rev-vdW-DF2 by 0.30 eV (59%). A second check judged r²SCAN+rVV10's mean errors by pass marks that we fixed beforehand. Its measurements are mostly of small molecules, and its desorptions mostly of weakly bound ones, near 200 K. The 55 free-energy barriers to desorption from metals were 22% off, mostly too high, which passes, but is no better than guessing one value for all (rev-vdW-DF2 was 30% off, mostly too low, and misses). Without Au and Ag r²SCAN+rVV10's error is 32%, which would miss. The 31 on bare oxides and graphite were 18% off, which passes (rev-vdW-DF2 was 29% off, and misses). The 20 prefactors of desorption were 1.5 decades off, mostly too high, which only just passes, but is no better than guessing one value for all. The 16 free-energy barriers to a first reaction on metals were 26% off, mostly too low, which misses (rev-vdW-DF2 was 26% off, mostly too low, and misses). The 14 free-energy barriers to a layer's decomposition on metals were 51% off, mostly too high, which misses, and is no better than guessing one value for all (rev-vdW-DF2 was 50% off, and misses). The worst was four times too high, in a perfect layer that left its fragments no free site, and 3 more layers gave no value. The 10 chances that a precursor reacts at a collision were 4.2 decades off, too high in 8, which misses, and is no better than guessing one value for all (rev-vdW-DF2 was 4.0 decades off, too high in 8, and misses). About half of those references are our estimates from the dose that saturates a face, whereas the calculation is for its best site. The 12 chances that H₂ or CH₄ reacts at a collision with a metal were 1.6 decades off, too high in 12, which passes (rev-vdW-DF2 was 1.0 decades off, too high in 10, and passes). The 43 full layers' densities were 27% off, which misses. On metals the outcome was right for 42 of 43 molecules that react on heating, and 18 of 27 that leave whole, which misses. Another 5 of its slowest cases hadn't ended. No rate was checked for a precursor of Mo, Ru or Hf, on a native oxide, or for any precursor on a layer. The SiO₂ slab isn't in its lowest form. The values here count from the slab as it was prepared, unless they say otherwise.", "definitions": "Energies are electronic ones, in eV, with no zero-point term. A binding energy, a top and a reaction energy count from the surface and the molecule apart, and are negative where they lie lower. A reaction's top is its highest saddle, or what stands in for one, and its products may lie higher still. Its barrier is that top above the whole molecule's bound state, as it's given. No barrier was searched between that state and the gas or a path's start, so the desorption barrier is taken as the binding's size. A reaction's values are those of the site where its path was followed, and its product may lie lower at another. A table of the fastest reaction's rates takes each method's own fastest at each temperature. But on a layer each reaction's way in from the gas was followed too, and gives the top where it's the harder step. A layer's loss counts from the intact layer, with any co-reactant apart. It's that of one of the better-held molecules, so a weaker one may go sooner, and the last ones later. A method that has no value for it is given r²SCAN+rVV10's in the fates. Those and the uptakes are a freshly dosed layer's, before any co-reactant. A star marks what is bound to the surface, and ·H a molecule or ligand that has taken up a hydrogen.", "rates": {"about": "Rates are by transition-state theory, from each named method's energies on r²SCAN+rVV10's structures, with a value for each temperature. The spread is the range of the methods' logarithms. rev-vdW-DF2 and optB88-vdW are close kin, so their agreement shows little. Gases are ideal, with their translation, rigid rotation, symmetry number and spin. Calculated vibrations are r²SCAN+rVV10's harmonic ones, of the whole molecule and of the surface's light atoms that it engages. A small imaginary one counts as real, and any under 50 cm⁻¹ is raised to that. Estimated vibrations come from a rule of ours, which turns a gas's rigid motions into soft vibrations and is fitted to calculated ones, so their prefactors are only typical ones. On 919 calculated states, most of them outside that fit, it misses the free energy's thermal part by 12% on average (about 13-fold in a rate at 280 °C), and by far more with bulky ligands, so it's shifted to match a like calculated state where there is one. For a bulky precursor that is bonded or reacting on an insulator's layer, that shift instead comes from fits of ours to how tightly its structure is held, made on about 4,000 calculated states. With each face left out in turn, they miss those states' thermal part by 5% on average (about threefold in a rate at 250 °C). They're less sure in the most crowded states, and at a top that is no saddle. On a conductor's layer the same fits are used, and are less sure, since they were made on insulators. They're corrected there by half of their mean miss on the clean face, for that precursor or else for others. Every site is taken to cover 0.2 nm², to match the calculated one, to ignore its neighbours and to trap each molecule that strikes it while it's empty. Desorption follows from that by detailed balance. “At once” marks a constant over kT/h, about 10¹³ s⁻¹, where this theory fails and no spread is given. A reaction's rate is how fast an unreacted site is converted for good, if that were its only reaction. A product can fall back until its by-product leaves, or until a further step uses it up, which is assumed to take a second. Only the time that a site spends unreacted is counted, so a rate can exceed that step's. A layer's group that leaves as a molecule counts as lost only once it's in the gas. An H atom that splits off an arriving molecule on a metal is assumed not to return. The rate includes the wait for a molecule, so it can't exceed the collisions, and methods that all reach that limit may still differ on the barrier. Tunnelling, other conformers and a weakly bound molecule's free gliding are left out, so the spread isn't the whole error. These are single steps on an ideal face, and not rates of growth.", "celsius": [150, 250, 350], "pressures_Pa": {"precursor": 10, "inhibitor": 100, "co-reactant": 100}}, "surfaces": {"TiN(100)": {"is": "bare TiN(100)", "work_function_eV": {"r²SCAN+rVV10": 2.79}}, "SiO₂": {"is": "amorphous SiO₂ with 4.1 OH per nm²", "note": "This is one patch of 1.5 nm² of one glass, whose sites differ from each other and from other patches'. It has strained small rings, and hollows about 5 Å deep.", "slab's_band_edges_from_the_vacuum_eV": {"r²SCAN+rVV10": {"highest_filled": -8.15, "lowest_empty": -1.93}, "HSE06-D3(BJ)": {"highest_filled": -9.09, "lowest_empty": -1.75}}}}, "precursor_on_the_clean_surfaces": {"TiN(100)": {"cell": "1.16 nm², 104 atoms before the gas, 3×3 k-points and 540 eV", "whole_molecule": {"held_by": "2 bonds between its C and the face's Ti and 4 bonds between its O and the face's Ti", "shortest_distances_Å": {"its C to the face's Ti": 2.12, "its O to the face's Ti": 2.11}, "its_most_stretched_bond": "Mo–C, by 9%", "bader_charge_of_the_bound_molecule_e": -1.31, "binding_energy_eV": {"r²SCAN+rVV10": -1.66, "rev-vdW-DF2": -1.1, "optB88-vdW": -1.33, "spread": "0.56 eV (34%)"}, "vibrations": "calculated", "desorption": {"log10_prefactor_per_second_at_250_C": 19.5, "log10_rate_constant_per_second": {"r²SCAN+rVV10": [0.3, 4.0, 6.5], "rev-vdW-DF2": [7.0, 9.4, 11.0], "optB88-vdW": [4.2, 7.2, 9.1], "spread": [6.7, 5.4, 4.5]}}}, "fastest_reaction_by_r²SCAN+rVV10_at_250_C": {"equation": "Mo(CO)₆ → Mo(CO)₅* + CO* (one of its paths)", "doubts": ["Some of these results are doubtful; see the notes after them."], "sort": "scission of its Mo–CO bond", "lengths_at_its_top_Å": {"Mo–C, parting": 2.5}, "bader_charge_of_the_gas's_atoms_at_its_end_e": -1.59, "barrier_eV": {"r²SCAN+rVV10": 0.57, "rev-vdW-DF2": 0.53, "optB88-vdW": 0.51, "spread": "0.06 eV (11%)"}, "vibrations": "calculated", "log10_prefactor_per_second_at_250_C": 13.7, "notes_on_the_results": {"doubts": ["Its saddle is DFT's version of a proposed path's top, and wasn't joined to the reactants and the product, so a higher one may lie on the way.", "Its reaction energy is that of a lower form of the product, to which no way was calculated."]}}, "log10_rate_of_the_fastest_reaction_per_site_per_second": {"r²SCAN+rVV10": [4.2, 4.2, 3.8], "rev-vdW-DF2": [4.1, 1.4, -1.3], "optB88-vdW": [4.2, 3.9, 1.1], "spread": [0.1, 2.8, 5.1]}, "other_reactions": [{"equation": "Mo(CO)₆ → MoC₆O₆*, with new covalent bonds", "no_result": "DFT followed it, but its top, its product or its rate was unsound, so its values are left out. As calculated it wasn't clearly faster than those that are given, though it might be."}, {"equation": "Mo(CO)₆ → Mo(CO)₅* + CO* (one of its paths)", "doubts": ["Some of these results are doubtful; see the notes after them."], "notes_on_the_results": {"doubts": ["Its saddle is very loose, or another motion's.", "Its reaction energy is that of a lower form of the product, to which no way was calculated."]}}]}, "SiO₂": {"cell": "1.45 nm², 101 atoms before the gas, 1×1 k-points and 540 eV", "whole_molecule": {"held_by": "2 hydrogen bonds between its O and the face's H", "shortest_distances_Å": {"its O to the face's H": 1.9}, "bader_charge_of_the_bound_molecule_e": 0.0, "binding_energy_eV": {"r²SCAN+rVV10": -0.76, "rev-vdW-DF2": -0.64, "optB88-vdW": -0.95, "HSE06-D3(BJ)": -0.89, "ωB97M-V": -0.78, "spread": "0.31 eV (41%)"}, "vibrations": "calculated", "desorption": {"log10_prefactor_per_second_at_250_C": 17.6, "log10_rate_constant_per_second": {"r²SCAN+rVV10": [9.9, 11.4, 12.3], "rev-vdW-DF2": [11.3, 12.5, "at once"], "optB88-vdW": [7.5, 9.5, 10.8], "HSE06-D3(BJ)": [8.3, 10.1, 11.3], "ωB97M-V": [9.6, 11.1, 12.2], "spread": [3.8, 3.0, null]}}}, "fastest_reaction_by_r²SCAN+rVV10_at_250_C": {"equation": "Mo(CO)₆ → Mo(CO)₅* + CO", "sort": "loss of its CO to the gas", "lengths_at_its_top_Å": {"Mo–C, parting": 3.02, "Mo–O, forming": 2.88}, "barrier_eV": {"r²SCAN+rVV10": 1.13, "rev-vdW-DF2": 1.16, "optB88-vdW": 1.09, "HSE06-D3(BJ)": 1.14, "ωB97M-V": 0.99, "spread": "0.17 eV (15%)"}, "top_eV": {"r²SCAN+rVV10": 0.37, "rev-vdW-DF2": 0.52, "optB88-vdW": 0.14, "HSE06-D3(BJ)": 0.25, "ωB97M-V": 0.22, "spread": "0.38 eV (103%)"}, "reaction_energy_with_the_by_product_in_the_gas_eV": {"r²SCAN+rVV10": 0.25, "rev-vdW-DF2": 0.41, "optB88-vdW": 0.06, "HSE06-D3(BJ)": 0.16, "ωB97M-V": 0.05, "spread": "0.36 eV (144%)"}, "desorption_barrier_of_the_by_product_eV": {"r²SCAN+rVV10": 0.11, "rev-vdW-DF2": 0.09, "optB88-vdW": 0.14, "HSE06-D3(BJ)": 0.12, "ωB97M-V": 0.11, "spread": "0.05 eV (45%)"}, "vibrations": "calculated", "log10_prefactor_per_second_at_250_C": 13.3}, "log10_rate_of_the_fastest_reaction_per_site_per_second": {"r²SCAN+rVV10": [-5.7, -4.7, -4.0], "rev-vdW-DF2": [-7.4, -6.1, -5.2], "optB88-vdW": [-2.9, -2.5, -2.1], "HSE06-D3(BJ)": [-4.2, -3.5, -3.0], "ωB97M-V": [-3.8, -3.2, -2.7], "spread": [4.5, 3.6, 3.1]}}}, "inhibitor_on_the_clean_surfaces": {"TiN(100)": {"cell": "1.16 nm², 104 atoms before the gas, 3×3 k-points and 510 eV", "whole_molecule": {"held_by": "1 bond between its S and the face's Ti", "shortest_distances_Å": {"its S to the face's Ti": 2.68}, "bader_charge_of_the_bound_molecule_e": -0.03, "binding_energy_eV": {"r²SCAN+rVV10": -1.07, "rev-vdW-DF2": -0.94, "optB88-vdW": -1.06, "spread": "0.13 eV (12%)"}, "vibrations": "calculated", "desorption": {"log10_prefactor_per_second_at_250_C": 16.8, "log10_rate_constant_per_second": {"r²SCAN+rVV10": [5.2, 7.4, 8.9], "rev-vdW-DF2": [6.7, 8.7, 9.9], "optB88-vdW": [5.3, 7.5, 9.0], "spread": [1.5, 1.3, 1.0]}}}, "fastest_reaction_by_r²SCAN+rVV10_at_250_C": {"equation": "Et₂S → C₂H₅S* + C₂H₅*", "doubts": ["Some of these results are doubtful; see the notes after them."], "sort": "scission of its C–S bond", "lengths_at_its_top_Å": {"C–S, parting": 2.55}, "bader_charge_of_the_gas's_atoms_at_its_end_e": -1.12, "barrier_eV": {"r²SCAN+rVV10": 1.08, "rev-vdW-DF2": 1.16, "optB88-vdW": 1.1, "spread": "0.08 eV (7%)"}, "vibrations": "calculated", "log10_prefactor_per_second_at_250_C": 14.3, "notes_on_the_results": {"doubts": ["Its reaction energy is that of a lower form of the product, to which no way was calculated."]}}, "log10_rate_of_the_fastest_reaction_per_site_per_second": {"r²SCAN+rVV10": [2.0, 2.5, 1.9], "rev-vdW-DF2": [-0.1, 0.2, -1.4], "optB88-vdW": [1.8, 2.2, 0.6], "spread": [2.1, 2.3, 3.3]}, "other_reactions": [{"equation": "Et₂S → C₄H₉S* + H*, by C–H scission, with the H going to the face's N", "notes_on_the_results": {"doubts": ["At 250 °C its product mostly falls back."]}}, {"equation": "Et₂S → C₄H₉S* + H*, by C–H scission, on the face's metal atoms"}]}, "SiO₂": {"cell": "1.45 nm², 101 atoms before the gas, 1×1 k-points and 540 eV", "whole_molecule": {"held_by": "2 hydrogen bonds between its S and the face's H", "shortest_distances_Å": {"its S to the face's H": 2.28}, "bader_charge_of_the_bound_molecule_e": 0.1, "binding_energy_eV": {"r²SCAN+rVV10": -0.97, "rev-vdW-DF2": -0.97, "optB88-vdW": -1.18, "HSE06-D3(BJ)": -1.1, "ωB97M-V": -0.96, "spread": "0.22 eV (23%)"}, "vibrations": "calculated", "desorption": {"log10_prefactor_per_second_at_250_C": 16.0, "log10_rate_constant_per_second": {"r²SCAN+rVV10": [5.8, 7.8, 9.1], "rev-vdW-DF2": [5.9, 7.8, 9.1], "optB88-vdW": [3.4, 5.9, 7.5], "HSE06-D3(BJ)": [4.4, 6.6, 8.1], "ωB97M-V": [6.0, 7.9, 9.2], "spread": [2.6, 2.0, 1.7]}}}, "reactions": "None was found, of the sorts that are searched."}}, "inhibitor_layers": {"TiN(100)": {"form": "a layer of C₂H₅S and C₂H₅ from Et₂S, held by S–Ti bonds (Et₂S → C₂H₅S* + C₂H₅*)", "doubts": ["Some of these results are doubtful; see the notes after them."], "molecules_in_the_cell": 4, "molecules_per_nm2": 2.2, "height_Å": 4.5, "bonds_to_the_face_of_its_largest_fragment": {"S–Ti": {"for_each_molecule": 1.5, "mean_Å": 2.55}}, "share_of_the_face_hidden_from_above": 0.86, "widest_opening_from_above_Å": 1.8, "widest_opening_with_one_missing_Å": 4.2, "energy_of_adding_the_first_eV": {"r²SCAN+rVV10": -1.61, "rev-vdW-DF2": -1.19, "optB88-vdW": -1.43, "spread": "0.42 eV (26%)"}, "loss_by_heat": {"equation": "C₂H₅S* → C₂H₅* + S*", "doubts": ["Some of these results are doubtful; see the notes after them."], "vibrations": "calculated and estimated", "log10_rate_of_crossing_its_top_per_molecule_per_second": {"r²SCAN+rVV10": [-5.0, -1.5, 1.0], "rev-vdW-DF2": [-6.3, -2.5, 0.1], "optB88-vdW": [-5.2, -1.6, 0.8], "spread": [1.3, 1.0, 0.9]}, "notes_on_the_results": {"doubts": ["By r²SCAN+rVV10 at 250 °C its product mostly falls back, so its rate of crossing is an upper limit on its decomposing by this path.", "In C₂H₅S* → C₂H₅* + S* nothing was followed to the gas. Its products lie where the path ended, which may be far above their lowest places. So the molecule may decompose nearly as fast as it crosses that top."]}}, "loss_by_H₂": {"equation": "C₂H₅S* + H₂ → C₂H₆S + H*", "note": "In r²SCAN+rVV10 its top is crossed far faster than this, and the rate is set by the escape of what leaves.", "reaction_energy_with_the_by_product_adsorbed_eV": {"r²SCAN+rVV10": 0.4, "rev-vdW-DF2": 0.49, "optB88-vdW": 0.48, "spread": "0.09 eV (22%)"}, "reaction_energy_with_the_by_product_in_the_gas_eV": {"r²SCAN+rVV10": 1.62, "rev-vdW-DF2": 1.6, "optB88-vdW": 1.73, "spread": "0.13 eV (8%)"}, "vibrations": "calculated", "log10_rate_per_molecule_per_second": {"r²SCAN+rVV10": [-10.7, -7.1, -4.7], "rev-vdW-DF2": [-10.4, -6.9, -4.5], "optB88-vdW": [-12.0, -8.2, -5.6], "spread": [1.6, 1.3, 1.1]}}, "notes_on_the_results": {"doubts": ["The program warned of the cell with 5 molecules (density in vacuum)."]}}, "SiO₂": {"no_layer": "No layer was built, since by r²SCAN+rVV10 the whole molecule leaves within a second even at 100 °C, and no reaction that was found would leave a lasting product within an hour at 1 kPa and up to 400 °C."}}, "precursor_on_a_layer_with_one_molecule_missing": {"TiN(100)": {"note": "These take the layer as given, though r²SCAN+rVV10 doesn't show it to stay at 350 °C.", "cell": "1.78 nm², with 205 atoms in the slab and its layer, 2×2 k-points and a cutoff of 540 eV", "doubts": ["Some of these results are doubtful; see the notes after them."], "not_searched": ["The clean face's reaction Mo(CO)₆ → MoC₆O₆*, with new covalent bonds wasn't searched here.", "The products of scission of its Mo–CO bond didn't keep their bonds as DFT relaxed them."], "whole_molecule": {"held_by": "bonding of its C to the face's Ti and bonding of its O to the face's Ti", "shortest_distances_Å": {"its O to the face's Ti": 2.11, "its C to the face's Ti": 2.21}, "height_of_its_Mo_above_the_undisturbed_layer's_highest_heavy_atom_Å": 0.3, "bader_charge_of_the_bound_molecule_e": -1.07, "binding_energy_eV": {"r²SCAN+rVV10": -1.23, "rev-vdW-DF2": -0.78, "optB88-vdW": -1.05, "spread": "0.45 eV (37%)"}, "vibrations": "estimated", "desorption": {"log10_prefactor_per_second_at_250_C": 19.0, "log10_rate_constant_per_second": {"r²SCAN+rVV10": [5.4, 8.0, 9.8], "rev-vdW-DF2": [10.7, 12.3, "at once"], "optB88-vdW": [7.5, 9.8, 11.2], "spread": [5.3, 4.3, null]}}}, "fastest_reaction_by_r²SCAN+rVV10_at_250_C": {"equation": "[C₂H₅S]* + Mo(CO)₆ → [C₂H₅S]Mo(CO)₅* + CO, where the inhibitor's group is in square brackets", "doubts": ["Some of these results are doubtful; see the notes after them."], "sort": "an attack at a lone pair of the inhibitor's S", "lengths_at_its_top_Å": {"Mo–C, parting": 2.61, "Mo–S, forming": 3.11}, "barrier_eV": {"r²SCAN+rVV10": 1.26, "rev-vdW-DF2": 1.0, "optB88-vdW": 1.03, "spread": "0.26 eV (21%)"}, "reaction_energy_with_the_by_product_in_the_gas_eV": {"r²SCAN+rVV10": -0.59, "rev-vdW-DF2": -0.36, "optB88-vdW": -0.57, "spread": "0.23 eV (39%)"}, "vibrations": "estimated", "log10_prefactor_per_second_at_250_C": 13.8, "notes_on_the_results": {"doubts": ["Its saddle wasn't followed down to the reactants and the products."]}}, "log10_rate_of_the_fastest_reaction_per_site_per_second": {"r²SCAN+rVV10": [-2.2, -2.0, -1.9], "rev-vdW-DF2": [-4.4, -3.9, -3.4], "optB88-vdW": [-1.6, -1.5, -1.5], "spread": [2.8, 2.4, 1.9]}, "notes_on_the_results": {"doubts": ["The search moved inhibitors by up to 1.6 Å across the face, and the energies include that. No barrier to those moves was calculated, so the layer may block more than this shows."]}}}, "run_times": {"about": "Measured hours of all the calculations that this pair draws on, most of which other records share. A card is a GPU.", "programs": ["dft", "dft", "PET-MAD-S 1.6.0", "dft-python", "simple-dftd3 1.7"], "r²SCAN+rVV10": {"core_hours": 2676.69}, "rev-vdW-DF2": {"core_hours": 171.6}, "optB88-vdW": {"core_hours": 218.95}, "HSE06-D3(BJ)": {"core_hours": 0.13, "card_hours": 0.03}, "ωB97M-V": {"core_hours": 0.32, "card_hours": 0.08}, "searches, and other runs": {"core_hours": 745.24, "card_hours": 0.15}}}